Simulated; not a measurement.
{"fragment": "AlH2(CH3)", "formula": "AlCH5", "face": "NiAl(110)", "about": "Part of a network of reactions for the thermal atomic layer deposition of NiAl on itself. The slab was cut from the crystal at rev-vdW-DF2's lattice (a = 2.881 Å), and is 6.2 Å thick, with its lowest 50% of atoms held and Al and Ni outermost. In rev-vdW-DF2 it had the lowest surface energy of 8 endings of 5 low-index faces that aren't polar, each in its smallest cell, at chemical potentials midway between those of the film's equilibria with its two neighbouring solids. In rev-vdW-DF2's tests of this slab with Cl, CO and an adatom, a finer k-mesh than the energies' moved an energy of adsorption by up to 0.02 eV (1.2%), a wider cell (where the site was the same) by 0.01 eV (1.1%), and more held layers by 0.04 eV (2.9%), where the percentages are of those energies' mean size.", "method": "Plane-wave PAW DFT. rev-vdW-DF2 made the structures and vibrations, from starts that learned potentials proposed, and r²SCAN+rVV10, optB88-vdW and RPBE are single points on those structures. optB88-vdW is close kin to rev-vdW-DF2, so their agreement shows little, and RPBE has no dispersion, so it binds large fragments too weakly. A star marks what is adsorbed. Each fragment is alone in its cell on a clean face, where a film that grows is crowded and rough. Energies are electronic, with no zero-point energy unless they say so. The slab is Al32Ni32, with its lowest 32 atoms held, in a cell of 0.94 nm² by 25 Å, with a dipole correction. Its k-mesh is 2×2 shifted for structures and 3×3 for energies, which are extrapolated from a Gaussian smearing of 0.2 eV. Each energy had a search for lower electronic states. rev-vdW-DF2's also tested for a magnet, and the other methods have spin only where it found one. Free molecules and solids were relaxed in rev-vdW-DF2 too, in cells and meshes of their own, and each method has one cutoff for them and the slab. Atoms count as bonded within 1.22 times the sum of their covalent radii plus 0.1 Å, and hollows of different stacking aren't told apart. Wavenumbers are with the slab held still, so by the reduced mass the stretch of a bond to one of its atoms is too low, by up to about half where that atom is much the lighter.", "search": "The learned potential PET-MAD relaxed 40 starts, which were made by docking it at random sites. It then tried 16 changes to the lowest. Another learned potential relaxed 96 more starts. DFT relaxed 3 of the proposed structures.", "known_errors": ["Against 9 binding energies of H, O and small molecules on Ru, Rh and Ir, derived from measurements, the mean absolute error was 0.33 eV (29% of the mean size) in rev-vdW-DF2, 0.49 (43%) in r²SCAN+rVV10, 0.33 (29%) in optB88-vdW and 0.29 (25%) in RPBE. In rev-vdW-DF2, all of them were too strong. RPBE's error is mostly that of NH₃ and two alkanes, which it binds too weakly or not at all. In rev-vdW-DF2, 7 differences between them of over 0.2 eV (0.61 on average) were 25% off, and 100% had the right sign. So rev-vdW-DF2 missed our pass mark (0.2 eV and 25%, with differences under 50% off and 85% right in sign). Trends between faces are barely tested. No measured case had a halogen, a precursor or a large ligand, or was on Mo or a compound.", "In all 26 whole reactions that were checked against tabulated enthalpies (of metal halides, carbonyls and RuO₄), all four methods put the way from the gaseous precursor to the film too far uphill, by a mean 1.6 to 1.9 eV a molecule (47% to 57% of the mean size). Their spread doesn't show this error, and how it's shared among the steps is unknown.", "A random 75 early fragments were searched again, about three times as hard and from another seed. In rev-vdW-DF2 that found a state over 0.1 eV lower (3% of a mean formation energy) in 6 of them, by at most 0.8 eV. The larger ones among them had had about 50 to 65 starts on PET-MAD, where later ones have 112."], "first_starts_that_became_something_else_on_PET-MAD": {"AlH(CH3)* + H*": 4, "Al(CH3)* + 2 H*": 2}, "adsorption_energy_eV": {"reaction": "AlH2(CH3)(g) → AlH2(CH3)*", "rev-vdW-DF2": -2.17, "r²SCAN+rVV10": -2.56, "optB88-vdW": -2.07, "RPBE": -1.59, "range": "0.97 eV, 46% of their mean size (0.49 eV without RPBE)", "signs": "agree"}, "formation_energy_eV": {"reaction": "Al(solid) + CH4(g) + 0.5 H2(g) → AlH2(CH3)*", "rev-vdW-DF2": -0.58, "r²SCAN+rVV10": -0.81, "optB88-vdW": -0.66, "RPBE": -0.04, "range": "0.77 eV, 147% of their mean size (0.23 eV without RPBE)", "signs": "agree"}, "desorption": {"about": "Whole, by detailed balance with an ideal gas, assuming that every collision sticks with no barrier, on 15 sites a nm². It may react sooner. The adsorbate's atoms vibrate harmonically on a rigid slab, with imaginary modes and those under 50 cm⁻¹ raised to that, which understates the entropy of what is loosely bound.", "°C": [200, 300, 400], "rev-vdW-DF2_zero_point_change_on_adsorbing_eV": 0.08, "free_energy_of_adsorption_at_10_Pa_eV": {"rev-vdW-DF2": [-0.84, -0.58, -0.32], "r²SCAN+rVV10": [-1.23, -0.97, -0.71], "optB88-vdW": [-0.75, -0.48, -0.22], "RPBE": [-0.27, 0.0, 0.26]}, "log10_rate_constant_per_s": {"rev-vdW-DF2": [-4.9, -1.0, 1.6], "r²SCAN+rVV10": [-9.0, -4.5, -1.3], "optB88-vdW": [-3.9, -0.2, 2.3], "RPBE": [1.2, 4.0, 5.9], "range": [10.2, 8.5, 7.2], "range_without_RPBE": [5.1, 4.3, 3.6]}}, "in_rev-vdW-DF2": {"bonded": "Al to 2 Al and 2 Ni; H to 1 Ni; H to 1 Al", "bonds_to_the_slab_Å": {"Al1–Ni(s)": [2.43, 2.48], "Al1–Al(s)": [2.65, 2.98], "H6–Ni(s)": [1.56], "H7–Al(s)": [1.76]}, "own_bonds_Å": {"Al1–C2": 1.96, "C2–H3": 1.1, "C2–H4": 1.1, "C2–H5": 1.1, "Al1–H6": 1.86, "Al1–H7": 1.75}, "bader_charge_e": 0.03, "bader_charges_e": {"Al1": 2.01, "C2": -0.71, "H3": 0.01, "H4": 0.01, "H5": 0.01, "H6": -0.46, "H7": -0.83}, "work_function_eV": {"clean": 4.89, "with_it": 4.68}, "d_band_centre_of_the_bonded_atoms_when_clean_eV": -1.53, "largest_move_of_a_slab_atom_Å": 0.15, "wavenumbers_cm-1": "71 77 91 163 197 226 337 586 639 643 648 915 1171 1235 1244 1398 1400 1592 2937 3016 3020", "poses_and_their_eV_above_it_on_the_structures_mesh": [["Al to 2 Al and 2 Ni; H to 1 Ni; H to 1 Al", 0.0], ["Al to 2 Al and 2 Ni; H to 1 Al; H to 1 Ni", 0.0], ["Al to 2 Al and 2 Ni; H to 1 Ni (×2)", 0.03]], "structure_Å": "Al1 0.00 0.00 1.85; C2 0.31 -0.60 3.69; H3 1.27 -1.15 3.76; H4 -0.49 -1.28 4.02; H5 0.35 0.25 4.38; H6 1.19 1.39 1.50; H7 -1.36 1.10 1.82; Al(s) -1.54 1.22 0.07; Al(s) 1.93 -1.25 -0.04; Ni(s) 1.12 1.15 -0.04; Ni(s) -0.56 -1.20 -0.18"}, "run_times": ["a search for a fragment's poses with the learned potential PET-MAD (71 atoms): 178 s on 16 vCPUs (AMD EPYC).", "relaxations with a learned potential, and not DFT (71 atoms): 15 s on one shared H100.", "rev-vdW-DF2 relaxation of a slab, 4 runs (64 to 71 atoms): 23 to 130 s each on 16 vCPUs (AMD EPYC).", "rev-vdW-DF2 single point on a slab, with a search for lower electronic states, 3 runs (64 to 71 atoms): 12 to 195 s each on 16 vCPUs (AMD EPYC).", "r²SCAN+rVV10 single point on a slab, with a search for lower electronic states, 2 runs (64 to 71 atoms): 68 to 120 s each on 16 vCPUs (AMD EPYC).", "optB88-vdW single point on a slab, with a search for lower electronic states, 2 runs (64 to 71 atoms): 25 to 39 s each on 16 vCPUs (AMD EPYC).", "RPBE single point on a slab, with a search for lower electronic states, 2 runs (64 to 71 atoms): 17 to 24 s each on 16 vCPUs (AMD EPYC).", "rev-vdW-DF2 force constants of an adsorbate by finite differences in the DFT code, 2 runs (71 atoms): 138 to 254 s each on 16 vCPUs (AMD EPYC)."]}